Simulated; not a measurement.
{"formula": "FeGa2(PO4)3", "space_group": "C2", "property": "effective masses", "method": {"name": "r²SCAN+U without spin–orbit coupling or phonons, as the bare bands' conductivity masses, averaged over each edge's carriers at 300 K", "program": "The DFT code and BoltzTraP2 26.3.1", "known_error": "We have no test on magnets or on bands as narrow as its electrons' and holes', whose masses depend strongly on the functional and the U, and whose real carriers often hop as small polarons."}, "notes": ["A carrier's mass is the harmonic mean over directions.", "The distance to the next band is the least at one k-point, among the states within 0.1 eV of the edge.", "The moments are held in their order, which a real crystal may have lost at 300 K. Another order, even of nearly the same energy, can halve or double a heavy mass.", "Values are capped at 50 mₑ. A heavier mass is only rough, and the interpolation's noise can make it far too light.", "These masses can depend strongly on the U, and with the same U two codes differed by a quarter in one of our tests. Real carriers in such a crystal may hop as small polarons, which are left out.", "The remaining notes are on the crystal's structure and ground state.", "In our tests on oxides, the gap in r²SCAN with a U missed measured ones by 0.5 eV on average, and was about as often too wide as too narrow.", "r²SCAN+U can choose the wrong magnetic order, or give one to a crystal that really has none."], "structure": {"cell": {"a": 8.647, "b": 4.902, "c": 11.158, "beta": 90.45}, "sites": [["Fe", "2a", 0, -0.0052, 0], ["Ga", "4c", 0.2304, 0.3174, 0.6643], ["P", "2b", 0, 0.0014, 0.5], ["P", "4c", 0.2273, 0.3177, 0.1705], ["O", "4c", 0.0491, 0.1829, 0.6058], ["O", "4c", 0.0701, 0.2051, 0.13], ["O", "4c", 0.1328, 0.816, 0.4596], ["O", "4c", 0.1599, 0.7906, 0.9345], ["O", "4c", 0.2081, 0.6635, 0.7203], ["O", "4c", 0.2055, 0.6178, 0.2061]], "relaxed_in": "r²SCAN+U (U = 2.5 eV on Fe)", "starting_structure": "a calculated one from the Materials Project"}, "values": {"electron_mass_mₑ": "over 50", "electron_masses_by_direction_mₑ": {"along b": "over 50", "at 9° from the normal to the bc plane": "over 50", "at 9° from c": "over 50"}, "electron_density_of_states_mass_mₑ": 28, "effective_density_of_conduction_states_at_300_K_per_cm3": 3.7e+21, "distance_to_the_next_conduction_band_of_its_spin_eV": 0.12, "hole_mass_mₑ": "over 50", "hole_masses_by_direction_mₑ": {"at 5° from a": 32, "at 5° from the normal to the ab plane": "over 50", "along b": "over 50"}, "hole_density_of_states_mass_mₑ": 17, "effective_density_of_valence_states_at_300_K_per_cm3": 1.8e+21, "distance_to_the_next_valence_band_of_its_spin_eV": 0.07}, "ground_state": {"method": "r²SCAN+U", "program": "dft", "energy_above_hull_meV_per_atom": 6, "magnetic_order": "antiferromagnetic"}, "notes_on_the_results": {"notes": ["Electrons: 1400 mₑ along b, 16000 at 9° from the normal to the bc plane and 39000 at 9° from c, with a harmonic mean of 3800. Their density-of-states mass, with all bands and valleys, is 27.9 mₑ. At the edge's own wavevector, the next band of its spin lies 0.12 eV higher. Among the states within 0.1 eV of the edge, that vertical distance is no smaller.", "Holes: 32.2 mₑ at 5° from a, 100 at 5° from the normal to the ab plane and 130 along b, with a harmonic mean of 62. Their density-of-states mass, with all bands and valleys, is 17.4 mₑ. At the edge's own wavevector, the next band of its spin lies 0.13 eV lower. Among the states within 0.1 eV of the edge, that vertical distance falls to about 0.07 eV.", "The magnetic cell is twice as large as the crystal's primitive cell. That folds the bands, so the next band can be the same one, brought from another wavevector."]}, "run_times": {"this_property": ["r²SCAN+U single point with band energies, 5 runs (36 atoms, 100 k-points, spin-polarised): from 34 s (bands at 1 k-point) to 5.6 min (bands at 320 k-points) on 16 vCPUs, summing to 14 min.", "BoltzTraP2, band interpolation and Boltzmann transport (36 atoms, 24 bands, 40 irreducible k-points): 5 s on 4 vCPUs (Intel Xeon).", "Together these used 3.9 vCPU-hours."]}}